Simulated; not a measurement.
{"formula": "HfTiO4", "space_group": "P2/c", "property": "point defect", "of": {"defect": "interstitial O"}, "method": {"name": "HSE06 supercell at one k-point, with the atoms held where r²SCAN left them after a search in PBEsol, and corrected for its size", "program": "VASP 6.6.1, with our DFT code for the band gap and the permittivities, and pydefect 0.10.1 for the correction", "known_error": "This sort of defect wasn't checked systematically, but donors' levels deeper than 0.1 eV were 0.3 eV from measured ones on average, and anion vacancies' 0.5 eV."}, "notes": ["Charges from +2 to −2 were calculated, in a supercell of 96 atoms whose images lie 10.3 Å apart. There, at one mean-value k-point, away from Γ, VASP relaxed 16 defect structures with PBEsol, and then, with r²SCAN, the best at each charge that the defect held. A relaxation stops, often at its first step in the second functional, once it is predicted to gain under 4 meV more in the first or 8 meV in the second, and that gain is counted. One that runs out of steps may have up to 50 meV left. The size correction (after Kumagai and Oba) uses a static permittivity of 19 to 44 by axis.", "Only its likeliest places were calculated, so a lower one may have been missed. Only the nearest neighbours are listed, so longer bonds may be left out.", "In such a compound of Ti, HSE06's gap may be too wide as well as too narrow, and the levels' depths err with it.", "The remaining notes are on the crystal's structure and ground state.", "In a wide-gap oxide of Ti, V, Nb, Ta, Mo or W, the gap in r²SCAN is typically 0 to 15% below the measured edge of absorption, by our tests."], "caution": "Some of these results are doubtful; see the notes after them.", "values": {"host_band_gap_eV": 4.83, "stable_charges": [2, 0, -2], "transition_levels": [{"charges": "+2/0", "above_valence_band_eV": 0.97, "below_conduction_band_eV": 3.86}, {"charges": "0/-2", "above_valence_band_eV": 2.31, "below_conduction_band_eV": 2.52}]}, "structure": {"cell": {"a": 4.884, "b": 5.163, "c": 5.021, "beta": 97}, "sites": [["Hf", "2e", 0, 0.2369, 0.25], ["Ti", "2f", 0.5, 0.6971, 0.25], ["O", "4g", 0.2377, 0.0764, 0.5902], ["O", "4g", 0.2544, 0.4355, 0.9944]], "relaxed_in": "r²SCAN", "starting_structure": "a calculated one from the Alexandria database"}, "ground_state": {"method": "r²SCAN", "program": "our DFT code", "energy_above_hull_meV_per_atom": 17, "magnetic_order": "none"}, "notes_on_the_results": {"notes": ["VASP then ran HSE06 on five of the defect's structures and on the perfect cell, with the atoms held. Those are the states that were stable in r²SCAN or might become so, and the hybrid hasn't tested any other charge. The valence-band top is the perfect cell's highest level, moved by r²SCAN's step from its k-point to the true top, and the gap of 4.8 eV is HSE06's by our DFT code. These values leave out spin–orbit coupling, which hardly changes the ground state's gap.", "As the Fermi level rises through the gap, the defect's charge goes from +2 to 0, then −2. (+2/0) lies 0.97 eV above the valence-band top and 3.86 eV below the conduction-band bottom. It takes more than one electron at once (negative U), and there the charge +1 lies 0.24 eV higher. (0/−2) lies 2.31 eV above the valence-band top and 2.52 eV below the conduction-band bottom. It takes more than one electron at once (negative U), and there the charge −1 lies 0.55 eV higher.", "Counting from the valence-band top, the study from r²SCAN's energies, in the same gap, has (+2/0) at 0.90 eV; (0/−2) at 2.18 eV.", "At a charge of −2, it has 2 Ti at 2.06 Å, 2 Hf at 2.17 to 2.29 Å and 5 O at 2.19 to 2.44 Å. At a charge of 0, it has 1 O at 1.46 Å. At a charge of +2, it has 2 O at 1.45 to 1.50 Å.", "At a charge of +2, HSE06 leaves a force of 1.6 eV/Å, net of any in the perfect cell, on an atom, so that state might gain up to some tenths of an eV by relaxing."]}, "run_times": {"this_property": ["Our DFT code, r²SCAN single point (12 atoms, 90 k-points): 10 s on 4 vCPUs (AMD EPYC).", "Our DFT code, HSE06 single point with band energies (12 atoms, 40 k-points, bands at 5 k-points): 46 s on 16 vCPUs (AMD EPYC).", "Our DFT code, r²SCAN single point with band energies (12 atoms, 160 k-points, bands at 4 k-points): 12 s on 4 vCPUs (AMD EPYC).", "Our DFT code, r²SCAN DFPT Γ-point phonons, permittivity and Born charges with their ground state (12 atoms, 90 k-points, further k-points of its own for the field's response): 23 s on 16 vCPUs (AMD EPYC).", "pydefect, finite-size charge corrections, 19 runs: 2 to 3 s each on 4 vCPUs, summing to 47 s.", "Its runs, timed or not, include those on the perfect crystal, and the semilocal search for the defect's structures."]}}